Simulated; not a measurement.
{"formula": "CaSb2", "space_group": "P2_1/m", "property": "plasma frequency and Fermi velocity", "method": {"name": "r²SCAN+rVV10", "program": "The DFT code and BoltzTraP2 26.3.1", "known_error": "In our tests on 28 metals, its plasma frequencies missed the measured ones by 13% in the median and were mostly too high, most of all in the magnets Fe and FeSn, at 1.7 and 2.6 times the measured."}, "notes": ["BoltzTraP2 interpolated the bands from 2493 irreducible k-points. The sums over the Fermi surface are at 300 K, without spin–orbit coupling. The plasma frequency is Drude's, unscreened. All electrons are taken to have one mean free path λ, which isn't calculated. Correlations that make electrons heavier are left out."], "values": {"plasma_frequency_eV": 2.39, "rms_fermi_velocity_1e5_m_per_s": 5.56, "resistivity_times_mean_free_path_1e-16_ohm_m2": 52.8, "lowest_plasma_frequency_eV": 1.36, "highest_plasma_frequency_eV": 2.78, "resistivity_times_mean_free_path_along_best_axis_1e-16_ohm_m2": 40.4, "resistivity_times_mean_free_path_along_worst_axis_1e-16_ohm_m2": 132}, "structure": {"cell": {"a": 4.724, "b": 4.187, "c": 9.069, "beta": 106.37}, "sites": [["Ca", "2e", 0.0635, 0.25, 0.2148], ["Sb", "2e", 0.4825, 0.25, 0.8843], ["Sb", "2e", 0.7038, 0.25, 0.4824]], "relaxed_in": "r²SCAN+rVV10", "starting_structure": "a calculated one from the Materials Project"}, "ground_state": {"method": "r²SCAN+rVV10", "program": "dft", "energy_above_hull_meV_per_atom": 0, "magnetic_order": "none"}, "notes_on_the_results": {"notes": ["The plasma frequency is 2.78 eV along b, 2.75 at 3° from a and 1.36 at 3° from the normal to the ab plane, with a root mean square of 2.39.", "The resistivity times λ is 40.4 × 10⁻¹⁶ Ω m² along b, 41.0 at 8° from a and 132 at 8° from the normal to the ab plane, with a harmonic mean of 52.8."]}, "run_times": {"this_property": ["r²SCAN+rVV10 single point with band energies, 7 runs (6 atoms, 270 k-points): from 9 s (bands at 130 k-points) to 30 s (bands at 2,493 k-points) on 16 vCPUs (AMD EPYC), summing to 97 s.", "BoltzTraP2, band interpolation and Boltzmann transport, 4 runs (6 atoms): from 3 s (4 bands, 130 irreducible k-points) to 32 s (6 bands, 2,493 irreducible k-points) on 4 vCPUs, summing to 47 s.", "Together these used 29 vCPU-minutes."]}}